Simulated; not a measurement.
{"formula": "MoCoSi", "space_group": "P2_1/m", "property": "magnetic ground state among collinear orders", "method": {"name": "r²SCAN", "program": "dft", "known_error": "On metals of V to Ni other than oxides and halides in our tests, it told rightly whether a magnet has a net moment or is an antiferromagnet in 82 of 96, made strong magnets' net moments 14% too large on average, and gave moments to 13 of 22 that have no magnetic order. Its competing phases and elements may have used any of our builds. Put on one zero, their energies agreed within 0.13 meV per atom in nine of ten, but about one magnetic run in fifty ended in another state."}, "notes": ["The moments are spins alone, and a site's is that within a sphere whose radius is about 0.4 of its atom's shortest bond.", "A label such as Mo1 counts that element's sites, in the structure's order.", "r²SCAN puts the magnetic metals Cr, Fe and Co too low in energy beside many of their compounds, so one that has been made can seem unstable, most of all where that element is among its competing phases.", "Plain r²SCAN's moments in the antiferromagnetic metals that we tested were about right where the measured ones are large, but 1 to 2 μB too high where those are about 2 μB or less. Plain r²SCAN also gives moments, small or large, to many metals that have no magnetic order."], "caution": "Some of these results are doubtful; see the notes after them.", "structure": {"cell": {"a": 6.034, "b": 3.588, "c": 10.365, "beta": 90.29}, "sites": [["Mo", "2e", 0.0201, 0.25, 0.2082], ["Mo", "2e", 0.5271, 0.25, 0.1193], ["Mo", "2e", 0.6516, 0.25, 0.4224], ["Co", "2e", 0.0096, 0.25, 0.587], ["Co", "2e", 0.1442, 0.25, 0.9604], ["Co", "2e", 0.6401, 0.25, 0.7052], ["Si", "2e", 0.2312, 0.25, 0.4112], ["Si", "2e", 0.2698, 0.25, 0.7487], ["Si", "2e", 0.7701, 0.25, 0.9179]], "relaxed_in": "r²SCAN", "starting_structure": "a calculated one from the Alexandria database"}, "values": {"magnetic_order": "antiferromagnetic", "kind_of_order_is_decided_in_this_method": false, "net_moment_μB_per_formula_unit": 0.0, "site_moments_μB": {"Mo1": [0.26, -0.26], "Mo2": [0.27, -0.27], "Mo3": [0.06, -0.06], "Co1": [0.63, -0.63], "Co2": [0.38, -0.38], "Co3": [0.79, -0.79]}, "list_of_orders": [{"order": "spins opposed in all of the Co1–Co1 pairs at 2.55 Å, none of the Co1–Mo1 pairs at 2.79 Å, none of the Co2–Mo2 pairs at 2.81 Å and none at 2.84 Å", "energy_meV_per_magnetic_atom": -1.6}, {"order": "parallel spins", "energy_meV_per_magnetic_atom": 0}, {"order": "the ground state's order (spins opposed in all of the Co1–Co1 pairs at 2.55 Å, none of the Co1–Mo1 pairs at 2.79 Å, all of the Co2–Mo2 pairs at 2.81 Å and none at 2.84 Å)", "energy_meV_per_magnetic_atom": 1.4}]}, "ground_state": {"method": "r²SCAN", "program": "dft", "energy_above_hull_meV_per_atom": 47}, "notes_on_the_results": {"notes": ["By their coarse meshes of k-points, the list's energies can be several meV off.", "The crystal lies 47 meV per atom above another structure of this formula, one from our own calculations in space group Cmcm.", "The magnetic order is undecided, since the lowest states are too close to rank with confidence. One of them has a net moment of 0.7 μB per formula unit, and the values are for another. Spins are opposed in all of the Co1–Co1 pairs at 2.55 Å and in none of the Co1–Co3 pairs at 2.55 Å.", "This is the lowest state found from 63 collinear starts. The list's distances and energies, per magnetic atom, are from rougher runs with fewer k-points, on the structure relaxed from parallel spins. With the two compared states relaxed and with the full k-points, this state lies 2.8 meV per magnetic atom below parallel spins. The order that is lowest in the list ends 1.0 meV per magnetic atom above this one. The list leaves out further states, from +4.0 up. The atoms that count as magnetic here are 2/3 of the Co."]}}